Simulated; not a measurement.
{"formula": "LaVSi", "space_group": "P4/nmm", "property": "electric field gradients and quadrupole couplings", "method": {"name": "r²SCAN", "program": "dft", "known_error": "These runs use the DFT code's usual PAW data, as the ground state did."}, "notes": ["The gradients are for atoms at rest. Vzz is the tensor's principal value of largest size. A coupling is the size of eQVzz/h, for the isotope's tabulated quadrupole moment Q (Stone, IAEA, INDC(NDS)-0833, 2021).", "The gradients are those of the magnetic state, whose order, uneven filling of the orbitals or slight distortion can give a site a gradient or an asymmetry that the structure's symmetry forbids. Where it makes a site's atoms differ, the largest is given. An NQR line leaves out the hyperfine field of that order, which would split it."], "caution": "Some of these results are doubtful; see the notes after them.", "structure": {"origin_choice": 2, "cell": {"a": 3.926, "c": 8.496}, "sites": [["La", "2c", 0.25, 0.25, 0.3381], ["V", "2a", 0.75, 0.25, 0], ["Si", "2c", 0.25, 0.25, 0.8134]], "relaxed_in": "r²SCAN", "starting_structure": "a guess, made by putting other elements into a known structure and scaling its cell"}, "values": {"sites": {"La": {"Vzz_1e21_V_per_m2": -4.35, "asymmetry": 0.08, "isotope": "139La", "quadrupole_coupling_size_MHz": 21.7, "highest_NQR_line_MHz": 4.64}, "V": {"Vzz_1e21_V_per_m2": 1.05, "asymmetry": 0.05, "Vzz_axis": "along c", "isotope": "51V", "quadrupole_coupling_size_MHz": 1.32, "highest_NQR_line_MHz": 0.282}, "Si": {"Vzz_1e21_V_per_m2": 0.75, "asymmetry": 0.18}}}, "ground_state": {"method": "r²SCAN", "program": "dft", "energy_above_hull_meV_per_atom": 124, "magnetic_order": "antiferromagnetic", "kind_of_order_is_decided_in_this_method": false}, "notes_on_the_results": {"notes": ["By Löwdin's projections in the DFT code, V's d orbitals hold 3.92 electrons, and dxy + dx²−y² − (dxz + dyz)/2 − dz² is +0.06, with z along the axis of Vzz. These counts move charge from anions to cations, so they compare only between sites with like neighbours, and to about 0.03 electron. A positive imbalance makes Vzz more positive, but uneven p orbitals, which aren't counted, often outweigh it.", "At La and Si, a coarser mesh of k-points may change the gradient by up to a quarter, or by 0.04 × 10²¹ V/m² where it is small.", "The remaining notes are on the crystal's structure and ground state.", "The magnetic order is undecided, since the lowest states are too close to rank with confidence. DFT often gives a metal weak moments that the real one lacks, so this one's may not be real.", "In its magnetic order, a distortion strains the crystal by up to 0.2%, which is averaged out in the structure that is given."]}, "run_times": {"this_property": ["r²SCAN single point with electric field gradients (12 atoms, 720 k-points, spin-polarised): 2.4 min on 16 vCPUs (Intel Xeon).", "r²SCAN single point with electric field gradients on a coarser k-mesh as a check (12 atoms, 336 k-points, spin-polarised): 41 s on 16 vCPUs (Intel Xeon).", "r²SCAN single point, 2 runs (12 atoms, 384 k-points, spin-polarised): 64 to 72 s each on 16 vCPUs (AMD EPYC).", "Together these used 86 vCPU-minutes."]}}